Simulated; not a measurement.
{"material": "amorphous Al₀.₆Ga₀.₄O₁.₅ on SiGe₃", "family": "amorphous insulators on silicon, germanium and other cubic channels", "design": {"channel": "SiGe3", "host": "Al", "guest": "Ga", "share": 0.4, "nitrogen": 0}, "what": "one periodic stack of amorphous Al₀.₆Ga₀.₄O₁.₅ and SiGe₃(001), with two interfaces", "formula": "Al36Ga24Ge64O106Si24", "method": "A stack is periodic, with two abrupt interfaces on SiGe₃(001), and has no native oxide, interlayer, hydrogen or fixed charge. The insulator has just enough extra anions to take the electrons of the faces' cut bonds. The channel is an unstrained, ordered cell of eight atoms, and not a random alloy. The insulator was melted and quenched between the faces by the learned potential PET-MAD, with every mass set to 25 u, under restraints that keep the channel whole, its back bonds free of anions, the anions apart and the film unpolarised. Then r²SCAN relaxed it for up to about eight steps at one k-point, with the channel's inner planes held, and lined up the two sides by the potentials at their atoms. The insulator's edges are medians over 6 cells of the glass alone, which PET-MAD quenched and r²SCAN relaxed. They are from PBE0 with 1/ε∞ of exact exchange, in one snapshot of PET-MAD's zero-point and 300 K vibrations. The channel's edges are HSE06's at r²SCAN's lattice, with the valence edge raised as spin–orbit coupling raises r²SCAN's. The code is our DFT code, but for the channel's lattice and spin–orbit shift and the glass's ε∞, which are VASP's.", "check_against_measurements": {"summary": "This method failed its check, against internal photoemission from one group on 12 channels and photoemission from seven groups on silicon. Between channels, a change in the insulator's conduction edge over the channel's valence edge was 0.68 eV off (root mean square), where 0.5 was allowed and predicting no change gives 0.70. A change of insulator was 0.69 eV off for electrons, against 0.64, and 0.87 for holes, against 0.92. Without silica, both were about twice as far off as predicting no change. Against internal photoemission, the conduction edges of insulators other than silica lay 0.5 eV too low on silicon, on average, and 0.5 eV too high on germanium. Barriers for holes were 0.7 eV too high on average, and Al₂O₃'s and HfO₂'s on silicon 0.9 to 2.3 eV too high. Nine of the alloy channels weren't compared, SiGe among them. The channel's gap, which the barrier for electrons subtracts, is unchecked, as are the density, the permittivity and the bonds.", "properties": {}}, "caveats": ["The potential feels no long-range field, and it sets where the ions near the interface end up, and so the interface's dipole. Melting eight pairs again in r²SCAN moved their mean barriers by up to 0.7 eV, and the standard errors leave that out.", "A stack has a gap if r²SCAN gives it over 0.3 eV at its one k-point. The others are averaged in, and the mean is unsound if they are the majority.", "By our own rule, a cell is partly crystallised if its cations' strongest Bragg peak is over half a perfect crystal's. Glassy ones have 0.15 to 0.4 of it, and some lie between.", "The hybrid's gaps of these glasses can miss those of real films by about 2 eV either way. Silica's is 9.9 eV against a measured 8.9 (Afanas'ev and Stesmans, 2000)."], "this_stack": {"electron_barrier_ev": 1.019, "hole_barrier_ev": 4.25, "r2scan_gap_at_one_k_point_ev": 1.179}, "mean_of_all_stacks": {"electron_barrier_ev": 1.166, "hole_barrier_ev": 4.102, "percent_with_a_gap": 90.0}, "partly_crystallised": false, "strongest_bragg_peak_of_the_cations": 0.198, "mean_atom_of_the_channel_faces": {"bonds_to_insulator_anions": 2.0, "bonds_to_insulator_cations": 0.062, "bonds_along_the_face": 0.0, "share_with_under_four_bonds": 0.0}, "largest_force_left_ev_angstrom": 0.099, "quench_ps": 14.4, "structure_from_learned_potential": {"lattice_angstrom": [[11.229, 0.0, 0.0], [0.0, 11.229, 0.0], [0.0, 0.0, 32.525]], "sites_fractional": [["Ge", 0.0215, 0.015, 0.4282], ["Ge", 0.235, 0.2271, 0.4337], ["Ge", 0.0016, 0.4709, 0.4356], ["Ge", 0.2638, 0.7654, 0.4275], ["Ge", 0.4888, 0.9687, 0.4366], ["Ge", 0.7595, 0.2714, 0.4291], ["Ge", 0.5242, 0.5145, 0.4207], ["Ge", 0.73, 0.7297, 0.4294], ["Ge", 0.3825, 0.1184, 0.3924], ["Ge", 0.37, 0.6226, 0.3851], ["Ge", 0.8745, 0.127, 0.3886], ["Ge", 0.8846, 0.6198, 0.3919], ["Si", 0.128, 0.3627, 0.3879], ["Si", 0.1316, 0.8803, 0.3849], ["Si", 0.6385, 0.381, 0.3811], ["Si", 0.6275, 0.8752, 0.3881], ["Si", 0.2553, 0.0042, 0.3455], ["Si", 0.2451, 0.4945, 0.346], ["Si", 0.7493, 0.0003, 0.3468], ["Si", 0.7612, 0.506, 0.344], ["Ge", 0.9992, 0.2493, 0.3447], ["Ge", 0.0026, 0.7512, 0.3468], ["Ge", 0.502, 0.2497, 0.3468], ["Ge", 0.5006, 0.7525, 0.3451], ["Ge", 0.1264, 0.1236, 0.3021], ["Ge", 0.3736, 0.3764, 0.3021], ["Ge", 0.1264, 0.6236, 0.3021], ["Ge", 0.3736, 0.8764, 0.3021], ["Ge", 0.6264, 0.1236, 0.3021], ["Ge", 0.8736, 0.3764, 0.3021], ["Ge", 0.6264, 0.6236, 0.3021], ["Ge", 0.8736, 0.8764, 0.3021], ["Ge", 0.0014, 0.9986, 0.258], ["Ge", 0.2486, 0.2514, 0.258], ["Ge", 0.0014, 0.4986, 0.258], ["Ge", 0.2486, 0.7514, 0.258], ["Ge", 0.5014, 0.9986, 0.258], ["Ge", 0.7486, 0.2514, 0.258], ["Ge", 0.5014, 0.4986, 0.258], ["Ge", 0.7486, 0.7514, 0.258], ["Ge", 0.3736, 0.1236, 0.2148], ["Ge", 0.3736, 0.6236, 0.2148], ["Ge", 0.8736, 0.1236, 0.2148], ["Ge", 0.8736, 0.6236, 0.2148], ["Si", 0.1264, 0.3764, 0.2148], ["Si", 0.1264, 0.8764, 0.2148], ["Si", 0.6264, 0.3764, 0.2148], ["Si", 0.6264, 0.8764, 0.2148], ["Si", 0.2486, 0.9986, 0.1726], ["Si", 0.2486, 0.4986, 0.1726], ["Si", 0.7486, 0.9986, 0.1726], ["Si", 0.7486, 0.4986, 0.1726], ["Ge", 0.0014, 0.2514, 0.1726], ["Ge", 0.0014, 0.7514, 0.1726], ["Ge", 0.5014, 0.2514, 0.1726], ["Ge", 0.5014, 0.7514, 0.1726], ["Ge", 0.1264, 0.1236, 0.1295], ["Ge", 0.3736, 0.3764, 0.1295], ["Ge", 0.1264, 0.6236, 0.1295], ["Ge", 0.3736, 0.8764, 0.1295], ["Ge", 0.6264, 0.1236, 0.1295], ["Ge", 0.8736, 0.3764, 0.1295], ["Ge", 0.6264, 0.6236, 0.1295], ["Ge", 0.8736, 0.8764, 0.1295], ["Ge", 0.0022, 0.0037, 0.0845], ["Ge", 0.2475, 0.2548, 0.0833], ["Ge", 0.0033, 0.5048, 0.0836], ["Ge", 0.2501, 0.7482, 0.0843], ["Ge", 0.4999, 0.0066, 0.0845], ["Ge", 0.7497, 0.2512, 0.0829], ["Ge", 0.5054, 0.5003, 0.0834], ["Ge", 0.7493, 0.7526, 0.0833], ["Ge", 0.3747, 0.1314, 0.0389], ["Ge", 0.3834, 0.6298, 0.0399], ["Ge", 0.8846, 0.133, 0.0387], ["Ge", 0.8825, 0.6333, 0.0382], ["Si", 0.1398, 0.3958, 0.04], ["Si", 0.1352, 0.885, 0.0433], ["Si", 0.6342, 0.3828, 0.0383], ["Si", 0.6353, 0.8947, 0.0426], ["Si", 0.2834, 0.9731, 0.0002], ["Si", 0.276, 0.5033, 0.9937], ["Si", 0.7665, 0.0027, 0.9969], ["Si", 0.7925, 0.4765, 0.9984], ["Ge", 0.0099, 0.2765, 0.9973], ["Ge", 0.9827, 0.8016, 0.9982], ["Ge", 0.4749, 0.2877, 0.9951], ["Ge", 0.5029, 0.7776, 0.0007], ["O", 0.6552, 0.8409, 0.5546], ["O", 0.9553, 0.8754, 0.8585], ["O", 0.2561, 0.7812, 0.5996], ["O", 0.3025, 0.0025, 0.7564], ["O", 0.0757, 0.2455, 0.95], ["Ga", 0.029, 0.5444, 0.8508], ["O", 0.0609, 0.2114, 0.6233], ["O", 0.1314, 0.0419, 0.8873], ["O", 0.1094, 0.3988, 0.8408], ["O", 0.8112, 0.0421, 0.7542], ["Ga", 0.364, 0.3934, 0.5875], ["O", 0.2778, 0.5639, 0.8699], ["O", 0.1645, 0.8881, 0.5341], ["Ga", 0.0822, 0.0187, 0.5119], ["Al", 0.4097, 0.8801, 0.7716], ["O", 0.5497, 0.1454, 0.6289], ["O", 0.812, 0.2154, 0.6046], ["O", 0.5312, 0.0059, 0.4862], ["O", 0.0135, 0.5908, 0.6161], ["Ga", 0.7715, 0.1931, 0.7383], ["O", 0.4656, 0.2214, 0.7268], ["Al", 0.6928, 0.1198, 0.6062], ["O", 0.4512, 0.8875, 0.8241], ["O", 0.7494, 0.5292, 0.9545], ["Al", 0.1238, 0.1973, 0.903], ["Al", 0.0077, 0.1548, 0.6713], ["O", 0.0325, 0.3844, 0.7603], ["O", 0.6197, 0.6229, 0.4426], ["O", 0.6224, 0.6144, 0.6898], ["Ga", 0.5677, 0.9693, 0.5386], ["Ga", 0.4126, 0.1977, 0.8731], ["Ga", 0.6963, 0.9276, 0.7617], ["O", 0.7252, 0.7404, 0.6377], ["Al", 0.4064, 0.805, 0.585], ["Ga", 0.47, 0.6031, 0.5504], ["O", 0.8076, 0.7625, 0.8985], ["Ga", 0.5668, 0.7663, 0.819], ["O", 0.7189, 0.8396, 0.8101], ["O", 0.4828, 0.4198, 0.459], ["O", 0.9726, 0.9632, 0.4761], ["O", 0.1342, 0.1102, 0.4542], ["Ga", 0.2535, 0.0265, 0.7019], ["O", 0.4531, 0.9562, 0.5821], ["Ga", 0.8627, 0.4188, 0.5125], ["Ga", 0.1488, 0.3251, 0.7161], ["Al", 0.4016, 0.3609, 0.4987], ["Ga", 0.0041, 0.0347, 0.8516], ["O", 0.531, 0.7592, 0.7593], ["Al", 0.0553, 0.5482, 0.7722], ["O", 0.6383, 0.2253, 0.7804], ["O", 0.8221, 0.0534, 0.8572], ["O", 0.7463, 0.9793, 0.6256], ["Al", 0.0215, 0.597, 0.6774], ["O", 0.6256, 0.5904, 0.5337], ["Al", 0.5074, 0.1426, 0.773], ["O", 0.3813, 0.7392, 0.5345], ["O", 0.7523, 0.5307, 0.6046], ["O", 0.6574, 0.1024, 0.5526], ["O", 0.2444, 0.2708, 0.7614], ["O", 0.4862, 0.2608, 0.5256], ["O", 0.0869, 0.132, 0.8056], ["O", 0.8868, 0.3745, 0.9835], ["O", 0.398, 0.1545, 0.8136], ["Al", 0.7883, 0.8869, 0.859], ["O", 0.3137, 0.472, 0.7983], ["O", 0.1757, 0.8755, 0.6968], ["O", 0.5069, 0.4756, 0.7463], ["Ga", 0.2474, 0.1289, 0.7897], ["O", 0.8589, 0.5712, 0.5313], ["Ga", 0.6313, 0.3859, 0.7659], ["Al", 0.8213, 0.4519, 0.8215], ["Ga", 0.9524, 0.2324, 0.5807], ["O", 0.9212, 0.5534, 0.8009], ["O", 0.9489, 0.0091, 0.6785], ["Al", 0.9091, 0.3988, 0.7118], ["Al", 0.6623, 0.4634, 0.5666], ["O", 0.4405, 0.3704, 0.8587], ["O", 0.5097, 0.2465, 0.9433], ["O", 0.5719, 0.7333, 0.955], ["O", 0.3743, 0.478, 0.5348], ["Al", 0.2238, 0.7286, 0.7211], ["O", 0.7104, 0.0642, 0.9561], ["Al", 0.2962, 0.6281, 0.8149], ["Al", 0.5088, 0.6316, 0.727], ["O", 0.0692, 0.136, 0.5496], ["O", 0.5706, 0.1165, 0.8745], ["O", 0.7724, 0.7822, 0.4771], ["Ga", 0.5002, 0.9608, 0.8725], ["Al", 0.1718, 0.9136, 0.5893], ["Al", 0.7523, 0.8425, 0.5988], ["O", 0.2928, 0.5187, 0.6182], ["Ga", 0.6403, 0.1734, 0.9233], ["O", 0.6669, 0.4659, 0.8144], ["O", 0.6916, 0.1988, 0.4689], ["O", 0.9497, 0.75, 0.6796], ["O", 0.7698, 0.3654, 0.7379], ["Al", 0.1897, 0.2008, 0.5886], ["O", 0.873, 0.5523, 0.6979], ["Al", 0.9667, 0.7721, 0.9017], ["Ga", 0.3653, 0.3843, 0.7521], ["O", 0.909, 0.2391, 0.7014], ["Al", 0.1718, 0.6322, 0.6067], ["O", 0.8653, 0.2981, 0.8161], ["O", 0.679, 0.1182, 0.6941], ["Al", 0.3994, 0.0884, 0.614], ["Ga", 0.5348, 0.501, 0.8508], ["Al", 0.0294, 0.2873, 0.8126], ["Al", 0.0327, 0.8753, 0.6679], ["Al", 0.2757, 0.4103, 0.852], ["Ga", 0.6177, 0.6112, 0.6322], ["Al", 0.6323, 0.2247, 0.5179], ["O", 0.27, 0.3029, 0.478], ["O", 0.2555, 0.2633, 0.8798], ["O", 0.3668, 0.6485, 0.7026], ["O", 0.2878, 0.415, 0.7021], ["O", 0.7414, 0.2925, 0.8983], ["O", 0.9753, 0.3708, 0.5502], ["Al", 0.2224, 0.7338, 0.5227], ["Ga", 0.7876, 0.6998, 0.6899], ["Al", 0.8851, 0.6082, 0.586], ["O", 0.218, 0.0167, 0.9595], ["Ga", 0.7466, 0.7103, 0.5259], ["O", 0.1346, 0.6215, 0.8112], ["Al", 0.29, 0.5428, 0.6714], ["O", 0.6405, 0.5633, 0.8892], ["Ga", 0.7849, 0.9886, 0.6843], ["O", 0.3406, 0.2394, 0.6078], ["O", 0.1741, 0.6494, 0.6632], ["O", 0.0462, 0.8931, 0.6161], ["Al", 0.1155, 0.4516, 0.5361], ["O", 0.225, 0.5784, 0.9558], ["O", 0.871, 0.4791, 0.8724], ["O", 0.468, 0.6372, 0.8287], ["O", 0.2531, 0.8023, 0.9002], ["O", 0.7206, 0.3529, 0.5336], ["O", 0.3883, 0.8819, 0.9849], ["O", 0.0489, 0.4244, 0.6836], ["O", 0.2463, 0.0487, 0.598], ["O", 0.1009, 0.6282, 0.73], ["O", 0.1962, 0.7073, 0.4708], ["O", 0.3729, 0.8654, 0.4463], ["O", 0.8678, 0.3783, 0.4552], ["Al", 0.7558, 0.4572, 0.9075], ["O", 0.7385, 0.8505, 0.7124], ["O", 0.1482, 0.1563, 0.6973], ["O", 0.3671, 0.3979, 0.9796], ["Al", 0.2109, 0.6564, 0.9091], ["O", 0.5392, 0.9923, 0.7585], ["O", 0.2983, 0.7557, 0.7711], ["Al", 0.6605, 0.7119, 0.9132], ["O", 0.0591, 0.4749, 0.4851], ["O", 0.1572, 0.6072, 0.5506], ["Al", 0.5224, 0.1382, 0.6839], ["O", 0.0364, 0.799, 0.948], ["O", 0.2025, 0.3461, 0.5626], ["O", 0.6151, 0.8402, 0.8785], ["O", 0.8571, 0.8962, 0.9845], ["O", 0.5297, 0.4565, 0.5958], ["Al", 0.8351, 0.2123, 0.8625], ["O", 0.495, 0.6878, 0.6028], ["O", 0.3899, 0.0482, 0.6699], ["O", 0.8543, 0.7568, 0.5701], ["O", 0.9917, 0.2092, 0.8704], ["O", 0.0547, 0.6449, 0.8926], ["Al", 0.2424, 0.9513, 0.9112], ["O", 0.3686, 0.0327, 0.8926]]}, "structure_after_r2scan": {"lattice_angstrom": [[11.229, 0.0, 0.0], [0.0, 11.229, 0.0], [0.0, 0.0, 32.525]], "sites_fractional": [["Ge", 0.014, 0.0094, 0.4273], ["Ge", 0.2241, 0.2212, 0.4344], ["Ge", 0.9893, 0.4635, 0.4364], ["Ge", 0.2565, 0.7618, 0.4282], ["Ge", 0.4764, 0.9634, 0.4365], ["Ge", 0.7499, 0.2636, 0.4287], ["Ge", 0.5188, 0.5107, 0.423], ["Ge", 0.7233, 0.7249, 0.4308], ["Ge", 0.3755, 0.116, 0.3934], ["Ge", 0.3661, 0.619, 0.387], ["Ge", 0.8691, 0.1237, 0.3885], ["Ge", 0.8789, 0.6173, 0.3935], ["Si", 0.1206, 0.36, 0.3892], ["Si", 0.128, 0.877, 0.3852], ["Si", 0.631, 0.3789, 0.3824], ["Si", 0.6217, 0.8711, 0.3899], ["Si", 0.2521, 0.0016, 0.3453], ["Si", 0.2426, 0.4922, 0.3462], ["Si", 0.7441, 0.9955, 0.3467], ["Si", 0.7573, 0.502, 0.3445], ["Ge", 0.9958, 0.2468, 0.3444], ["Ge", 0.9992, 0.7475, 0.3467], ["Ge", 0.4979, 0.2464, 0.3466], ["Ge", 0.4971, 0.7489, 0.3455], ["Ge", 0.1264, 0.1236, 0.3021], ["Ge", 0.3736, 0.3764, 0.3021], ["Ge", 0.1264, 0.6236, 0.3021], ["Ge", 0.3736, 0.8764, 0.3021], ["Ge", 0.6264, 0.1236, 0.3021], ["Ge", 0.8736, 0.3764, 0.3021], ["Ge", 0.6264, 0.6236, 0.3021], ["Ge", 0.8736, 0.8764, 0.3021], ["Ge", 0.0014, 0.9986, 0.258], ["Ge", 0.2486, 0.2514, 0.258], ["Ge", 0.0014, 0.4986, 0.258], ["Ge", 0.2486, 0.7514, 0.258], ["Ge", 0.5014, 0.9986, 0.258], ["Ge", 0.7486, 0.2514, 0.258], ["Ge", 0.5014, 0.4986, 0.258], ["Ge", 0.7486, 0.7514, 0.258], ["Ge", 0.3736, 0.1236, 0.2148], ["Ge", 0.3736, 0.6236, 0.2148], ["Ge", 0.8736, 0.1236, 0.2148], ["Ge", 0.8736, 0.6236, 0.2148], ["Si", 0.1264, 0.3764, 0.2148], ["Si", 0.1264, 0.8764, 0.2148], ["Si", 0.6264, 0.3764, 0.2148], ["Si", 0.6264, 0.8764, 0.2148], ["Si", 0.2486, 0.9986, 0.1726], ["Si", 0.2486, 0.4986, 0.1726], ["Si", 0.7486, 0.9986, 0.1726], ["Si", 0.7486, 0.4986, 0.1726], ["Ge", 0.0014, 0.2514, 0.1726], ["Ge", 0.0014, 0.7514, 0.1726], ["Ge", 0.5014, 0.2514, 0.1726], ["Ge", 0.5014, 0.7514, 0.1726], ["Ge", 0.1264, 0.1236, 0.1295], ["Ge", 0.3736, 0.3764, 0.1295], ["Ge", 0.1264, 0.6236, 0.1295], ["Ge", 0.3736, 0.8764, 0.1295], ["Ge", 0.6264, 0.1236, 0.1295], ["Ge", 0.8736, 0.3764, 0.1295], ["Ge", 0.6264, 0.6236, 0.1295], ["Ge", 0.8736, 0.8764, 0.1295], ["Ge", 0.0007, 0.0023, 0.0854], ["Ge", 0.246, 0.2542, 0.0846], ["Ge", 0.0004, 0.5048, 0.0842], ["Ge", 0.2485, 0.7477, 0.0855], ["Ge", 0.4973, 0.0066, 0.0855], ["Ge", 0.7485, 0.2504, 0.0841], ["Ge", 0.5024, 0.5007, 0.0845], ["Ge", 0.748, 0.7523, 0.0843], ["Ge", 0.3684, 0.1275, 0.0401], ["Ge", 0.3761, 0.6262, 0.0409], ["Ge", 0.8785, 0.1279, 0.04], ["Ge", 0.8747, 0.6292, 0.0384], ["Si", 0.1335, 0.3899, 0.0414], ["Si", 0.1297, 0.8794, 0.0443], ["Si", 0.6291, 0.3799, 0.0403], ["Si", 0.6291, 0.89, 0.0443], ["Si", 0.2765, 0.968, 0.0023], ["Si", 0.2676, 0.4955, 0.9966], ["Si", 0.7592, 0.9955, 0.9997], ["Si", 0.7834, 0.4701, 0.0002], ["Ge", 0.0028, 0.27, 0.0004], ["Ge", 0.9768, 0.7946, 0.9998], ["Ge", 0.4711, 0.2829, 0.9991], ["Ge", 0.497, 0.7727, 0.0037], ["O", 0.6241, 0.8244, 0.5533], ["O", 0.9353, 0.8587, 0.8591], ["O", 0.2302, 0.771, 0.6021], ["O", 0.2804, 0.983, 0.7572], ["O", 0.0627, 0.2348, 0.9524], ["Ga", 0.0067, 0.5265, 0.8524], ["O", 0.0379, 0.2005, 0.6243], ["O", 0.1074, 0.0241, 0.8912], ["O", 0.0872, 0.3796, 0.8471], ["O", 0.7904, 0.0334, 0.7625], ["Ga", 0.3416, 0.3829, 0.5892], ["O", 0.2575, 0.5466, 0.8714], ["O", 0.141, 0.8775, 0.5354], ["Ga", 0.0679, 0.0122, 0.5105], ["Al", 0.3864, 0.8604, 0.7725], ["O", 0.5277, 0.1297, 0.6303], ["O", 0.7945, 0.1937, 0.6075], ["O", 0.5124, 0.0105, 0.4867], ["O", 0.9888, 0.5766, 0.6171], ["Ga", 0.7493, 0.1747, 0.7398], ["O", 0.4458, 0.2049, 0.7275], ["Al", 0.6686, 0.1058, 0.6053], ["O", 0.4276, 0.8676, 0.8253], ["O", 0.7366, 0.5134, 0.9555], ["Al", 0.1032, 0.181, 0.9052], ["Al", 0.9785, 0.1378, 0.6704], ["O", 0.0271, 0.3612, 0.7672], ["O", 0.6142, 0.6182, 0.446], ["O", 0.5913, 0.5965, 0.6901], ["Ga", 0.5425, 0.9572, 0.5377], ["Ga", 0.392, 0.1792, 0.8731], ["Ga", 0.6781, 0.9163, 0.7632], ["O", 0.6846, 0.7271, 0.6379], ["Al", 0.3793, 0.7939, 0.5858], ["Ga", 0.4464, 0.5998, 0.548], ["O", 0.7882, 0.7478, 0.8999], ["Ga", 0.5441, 0.7484, 0.8191], ["O", 0.6964, 0.8226, 0.811], ["O", 0.4734, 0.4233, 0.4633], ["O", 0.9602, 0.9553, 0.4745], ["O", 0.125, 0.1027, 0.4559], ["Ga", 0.2263, 0.0109, 0.703], ["O", 0.429, 0.9448, 0.5827], ["Ga", 0.8404, 0.4054, 0.5127], ["Ga", 0.1168, 0.3056, 0.7196], ["Al", 0.3877, 0.3552, 0.4997], ["Ga", 0.9838, 0.0179, 0.8539], ["O", 0.5037, 0.7391, 0.7602], ["Al", 0.0329, 0.5257, 0.773], ["O", 0.6139, 0.2101, 0.7823], ["O", 0.7983, 0.0347, 0.8603], ["O", 0.7158, 0.9619, 0.6241], ["Al", 0.9912, 0.5841, 0.6782], ["O", 0.6028, 0.5753, 0.536], ["Al", 0.4855, 0.1246, 0.7735], ["O", 0.354, 0.7327, 0.535], ["O", 0.7299, 0.5141, 0.6058], ["O", 0.6353, 0.0892, 0.5525], ["O", 0.2273, 0.2443, 0.7608], ["O", 0.4709, 0.2556, 0.5275], ["O", 0.0692, 0.1142, 0.8092], ["O", 0.8811, 0.3697, 0.9879], ["O", 0.3776, 0.1359, 0.8147], ["Al", 0.7672, 0.8703, 0.8597], ["O", 0.2921, 0.4488, 0.8006], ["O", 0.1458, 0.8602, 0.699], ["O", 0.48, 0.4579, 0.7473], ["Ga", 0.2268, 0.1085, 0.7911], ["O", 0.8369, 0.5573, 0.5319], ["Ga", 0.605, 0.3687, 0.7666], ["Al", 0.799, 0.4337, 0.8221], ["Ga", 0.9306, 0.2188, 0.5806], ["O", 0.8988, 0.5332, 0.801], ["O", 0.9171, 0.9934, 0.6797], ["Al", 0.8635, 0.3836, 0.7034], ["Al", 0.6374, 0.4464, 0.5681], ["O", 0.4197, 0.353, 0.8619], ["O", 0.5016, 0.2373, 0.948], ["O", 0.5625, 0.7223, 0.9581], ["O", 0.3568, 0.4674, 0.5378], ["Al", 0.1937, 0.7124, 0.7226], ["O", 0.7021, 0.0541, 0.9586], ["Al", 0.2737, 0.6072, 0.8157], ["Al", 0.4801, 0.6131, 0.7276], ["O", 0.049, 0.1234, 0.5507], ["O", 0.5484, 0.0992, 0.878], ["O", 0.7617, 0.7756, 0.4796], ["Ga", 0.4781, 0.9429, 0.8731], ["Al", 0.1453, 0.903, 0.5902], ["Al", 0.7167, 0.8238, 0.5979], ["O", 0.2659, 0.5045, 0.6204], ["Ga", 0.6231, 0.1573, 0.9257], ["O", 0.6441, 0.4478, 0.8154], ["O", 0.6813, 0.1923, 0.4692], ["O", 0.9192, 0.7357, 0.68], ["O", 0.7429, 0.349, 0.7378], ["Al", 0.1673, 0.1896, 0.5895], ["O", 0.8363, 0.5376, 0.6935], ["Al", 0.9478, 0.7572, 0.9028], ["Ga", 0.339, 0.365, 0.7527], ["O", 0.8769, 0.2235, 0.6992], ["Al", 0.1475, 0.6206, 0.608], ["O", 0.846, 0.281, 0.8183], ["O", 0.6537, 0.095, 0.697], ["Al", 0.3753, 0.0754, 0.6149], ["Ga", 0.5132, 0.4835, 0.8523], ["Al", 0.0114, 0.2701, 0.8162], ["Al", 0.004, 0.861, 0.6693], ["Al", 0.2549, 0.392, 0.8546], ["Ga", 0.5846, 0.5883, 0.632], ["Al", 0.6132, 0.2105, 0.5169], ["O", 0.2574, 0.2962, 0.4793], ["O", 0.2359, 0.2436, 0.8814], ["O", 0.3365, 0.6303, 0.7049], ["O", 0.2533, 0.4002, 0.7048], ["O", 0.7222, 0.2768, 0.8997], ["O", 0.953, 0.3587, 0.551], ["Al", 0.1958, 0.7245, 0.5222], ["Ga", 0.7542, 0.6867, 0.6882], ["Al", 0.8602, 0.5914, 0.5866], ["O", 0.2071, 0.0048, 0.9616], ["Ga", 0.7257, 0.6936, 0.5253], ["O", 0.1127, 0.5982, 0.8122], ["Al", 0.2597, 0.526, 0.6734], ["O", 0.6176, 0.5473, 0.8914], ["Ga", 0.7535, 0.9686, 0.6808], ["O", 0.319, 0.2271, 0.6089], ["O", 0.1456, 0.6346, 0.6651], ["O", 0.0213, 0.8843, 0.618], ["Al", 0.0942, 0.4403, 0.5369], ["O", 0.2119, 0.5648, 0.958], ["O", 0.8476, 0.466, 0.8729], ["O", 0.4464, 0.6187, 0.8299], ["O", 0.2358, 0.7858, 0.9033], ["O", 0.7016, 0.3374, 0.5358], ["O", 0.3835, 0.8785, 0.9883], ["O", 0.0148, 0.4107, 0.688], ["O", 0.2217, 0.0368, 0.5999], ["O", 0.068, 0.6146, 0.7317], ["O", 0.1802, 0.7014, 0.4702], ["O", 0.3651, 0.8581, 0.4501], ["O", 0.8545, 0.3707, 0.4561], ["Al", 0.7342, 0.4417, 0.9085], ["O", 0.714, 0.8381, 0.7134], ["O", 0.1155, 0.1377, 0.699], ["O", 0.3634, 0.3931, 0.984], ["Al", 0.1926, 0.6397, 0.9107], ["O", 0.5177, 0.9737, 0.7608], ["O", 0.2714, 0.737, 0.7728], ["Al", 0.641, 0.6976, 0.9142], ["O", 0.044, 0.4676, 0.4864], ["O", 0.1353, 0.5975, 0.5519], ["Al", 0.4985, 0.121, 0.6847], ["O", 0.0201, 0.7895, 0.9483], ["O", 0.1799, 0.336, 0.5644], ["O", 0.5934, 0.8234, 0.8796], ["O", 0.8505, 0.8893, 0.9885], ["O", 0.5117, 0.4405, 0.6019], ["Al", 0.8126, 0.1934, 0.8637], ["O", 0.4651, 0.6728, 0.6023], ["O", 0.364, 0.0345, 0.6712], ["O", 0.8245, 0.7399, 0.5723], ["O", 0.9688, 0.1895, 0.8732], ["O", 0.0351, 0.6287, 0.8942], ["Al", 0.2219, 0.9351, 0.9135], ["O", 0.346, 0.0147, 0.8927]]}, "definitions": "The barrier for holes is the channel's valence edge less the insulator's, and that for electrons is the insulator's conduction edge less the channel's. By our own rule, the glass's valence edge passes over one filled level for every 20 anions, which in oxides usually puts it 0.2 to 0.7 eV under the highest, and with nitrogen can put it further. Its conduction edge passes over up to as many empty levels that are spread over fewer than ten atoms.", "run_times": ["r²SCAN and HSE06 on the channel's crystal in our DFT code (8 atoms): 227 s on 16 vCPUs (AMD EPYC).", "melt, quench and vibrations of the glass with PET-MAD, 6 runs (125 atoms): 2,132 to 4,314 s each on 4 vCPUs (AMD EPYC).", "r²SCAN relaxation of the glass in our DFT code, 6 runs (125 atoms): 94 to 353 s each on 16 vCPUs (AMD EPYC, Intel Xeon).", "levels of the glass in our DFT code, once with HSE06 and twice with dielectric-dependent PBE0, 6 runs (125 atoms): 272 to 484 s each on 16 vCPUs (AMD EPYC, Intel Xeon).", "melt and quench of the insulator on the channel with PET-MAD, 10 runs (254 atoms): 808 to 1,592 s each on 16 vCPUs (AMD EPYC, Intel Xeon).", "r²SCAN relaxation of the stack in our DFT code, 10 runs (254 atoms): 238 to 955 s each on 16 vCPUs (AMD EPYC, Intel Xeon)."]}